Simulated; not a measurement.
{"formula": "Rb4MnBr7", "space_group": "C2/m", "property": "electric field gradients and quadrupole couplings", "method": {"name": "r²SCAN+U+rVV10 (U = 1.7 eV on Mn)", "program": "dft", "known_error": "In our tests on 74 crystals, none a known magnet or with a U, 83 quadrupole couplings lay typically 10% from the measured ones, but small ones can be far off, and in four salts with nearly degenerate d orbitals Fe's Mössbauer splittings were mostly 1.6 to 3 times too large."}, "notes": ["The gradients are for atoms at rest. Vzz is the tensor's principal value of largest size. A coupling is the size of eQVzz/h, for the isotope's tabulated quadrupole moment Q (Stone, IAEA, INDC(NDS)-0833, 2021). A site's number counts its element's sites in the structure's order.", "The gradients are those of the magnetic state, whose order, uneven filling of the orbitals or slight distortion can give a site a gradient or an asymmetry that the structure's symmetry forbids. Where it makes a site's atoms differ, the largest is given. An NQR line leaves out the hyperfine field of that order, which would split it.", "The remaining notes are on the crystal's structure and ground state.", "In our tests on five chlorides and bromides, the gap in r²SCAN with a U was up to 1.5 eV too narrow.", "r²SCAN+U+rVV10 can choose the wrong magnetic order, or give one to a crystal that really has none."], "caution": "Some of these results are doubtful; see the notes after them.", "values": {"sites": {"Rb1": {"Vzz_1e21_V_per_m2": -2.68, "asymmetry": 0.97, "isotope": "87Rb", "quadrupole_coupling_size_MHz": 8.64, "highest_NQR_line_MHz": 4.95}, "Rb2": {"Vzz_1e21_V_per_m2": -3.48, "asymmetry": 0.87, "isotope": "87Rb", "quadrupole_coupling_size_MHz": 11.2, "highest_NQR_line_MHz": 6.29}, "Mn": {"Vzz_1e21_V_per_m2": 0.68, "asymmetry": 0.22, "isotope": "55Mn", "quadrupole_coupling_size_MHz": 5.44, "highest_NQR_line_MHz": 1.62}, "Br1": {"Vzz_1e21_V_per_m2": 20.8, "asymmetry": 0.04, "Vzz_axis": "along b (towards a neighbouring Mn)", "isotope": "79Br", "quadrupole_coupling_size_MHz": 155, "highest_NQR_line_MHz": 77.7}, "Br2": {"Vzz_1e21_V_per_m2": 35.1, "asymmetry": 0.08, "Vzz_axis": "towards a neighbouring Mn", "isotope": "79Br", "quadrupole_coupling_size_MHz": 262, "highest_NQR_line_MHz": 131}, "Br3": {"Vzz_1e21_V_per_m2": 30.5, "asymmetry": 0.16, "Vzz_axis": "towards a neighbouring Mn", "isotope": "79Br", "quadrupole_coupling_size_MHz": 228, "highest_NQR_line_MHz": 114}, "Br4": {"Vzz_1e21_V_per_m2": -2.99, "asymmetry": 0.55, "Vzz_axis": "at 77° to its shortest bond (to Rb)", "isotope": "79Br", "quadrupole_coupling_size_MHz": 22.3, "highest_NQR_line_MHz": 11.7}}}, "structure": {"cell": {"a": 16.625, "b": 5.481, "c": 11.136, "beta": 121.71}, "sites": [["Rb", "4i", 0.2783, 0, 0.6888], ["Rb", "4i", 0.4259, 0, 0.2313], ["Mn", "2a", 0, 0, 0], ["Br", "2b", 0, 0.5, 0], ["Br", "4i", 0.0697, 0, 0.2579], ["Br", "4i", 0.1636, 0, 0.0322], ["Br", "4i", 0.3585, 0, 0.4626]], "relaxed_in": "r²SCAN+U+rVV10 (U = 1.7 eV on Mn)", "starting_structure": "a calculated one from the Alexandria database"}, "ground_state": {"method": "r²SCAN+U+rVV10", "program": "dft", "energy_above_hull_meV_per_atom": 51, "magnetic_order": "antiferromagnetic"}, "notes_on_the_results": {"notes": ["By Löwdin's projections, Br1's p orbital along the axis of Vzz holds 1.80 electrons, and the two across it 1.94 each on average; Br2's p orbital along the axis of Vzz holds 1.64 electrons, and the two across it 1.94 each on average; Br3's p orbital along the axis of Vzz holds 1.69 electrons, and the two across it 1.95 each on average. These counts move charge from anions to cations, so they compare only between sites with like neighbours, and to about 0.03 electron. In our tests such counts followed large changes of a gradient, but not always those of about 10%.", "Where the asymmetry is near 1, Vzz's sign and axis say little.", "The remaining notes are on the crystal's structure and ground state.", "The electrons with a U may settle in several states, and this is the lowest that a search found in this cell."]}, "run_times": {"this_property": ["r²SCAN+U+rVV10 single point with electric field gradients (24 atoms, 60 k-points, spin-polarised): 1.8 min on 16 vCPUs (Intel Xeon).", "r²SCAN+U+rVV10 single point (24 atoms, 60 k-points, spin-polarised): 1.8 min on 16 vCPUs (Intel Xeon).", "Together these used 56 vCPU-minutes."]}}